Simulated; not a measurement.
{"formula": "BaInAlF6", "space_group": "P3m1", "property": "surface energy and band edges", "of": {"face": "(1 0 -1 1)", "terminations": ["F (out of InF), with Ba at 0.64 Å beneath it as cut", "F, with In (out of InF) at 0.22 Å and 2 F at 1.56 Å beneath it as cut"]}, "method": {"name": "r²SCAN on a slab", "program": "dft"}, "notes": ["The cut isn't flat, but goes round some atoms.", "The cut breaks 18.2 Ba–F (2.77 to 3.09 Å) and 15.6 In–F (2.68 to 2.82 Å) bonds per nm², for the two new faces together.", "The slab's two sides differ, so its energy and stress are their means, and any pair of numbers is in the order of the terminations.", "The slab is bare and stoichiometric. A learned potential (PET-OMat) chose its cut.", "The remaining notes are on the crystal's structure and ground state.", "The gap of a halide in r²SCAN is typically 25 to 35% too narrow, by our tests."], "caution": "Some of these results are doubtful; see the notes after them.", "values": {"mean_surface_energy_J_per_m2": null, "ionisation_energy_eV": null, "electron_affinity_eV": null}, "structure": {"cell": {"a": 5.639, "c": 4.739}, "sites": [["Ba", "1a", 0, 0, 0], ["In", "1b", "1/3", "2/3", 0.4555], ["Al", "1c", "2/3", "1/3", 0.6624], ["F", "3d", 0.514, 0.486, 0.8815], ["F", "3d", 0.8236, 0.1764, 0.4579]], "relaxed_in": "r²SCAN", "starting_structure": "a calculated one from the Alexandria database", "slab": {"atoms": 54, "thickness_A": 20.4, "surface_cell": {"a": 5.64, "b": 7.37, "gamma": 67.5}}}, "ground_state": {"method": "r²SCAN", "program": "dft", "energy_above_hull_meV_per_atom": 50, "magnetic_order": "none"}, "notes_on_the_results": {"notes": ["Those differ slightly, which adds to the error of any difference between the runs, and can by itself fail a check.", "As cut, the slab has an electric field inside, from a polar cut or from charge that passes between its sides, and it wasn't relaxed. Another termination of this face needn't have one. Such a field tilts a slab's levels, and makes its energy depend on its thickness. So its figures are unreliable, and none is given as a value."], "on_the_method": {"known_error": "None applies, since it gives no value."}}, "run_times": {"this_property": ["The learned potential PET-OMat, first guess at the structure, which DFT may not use (9 atoms): 11 s on 4 vCPUs (AMD EPYC).", "The learned potential PET-OMat, screening and relaxations of candidate slabs, 5 runs (at most 128 atoms): from 71 s (1 face) to 6.4 min (12 faces) on 16 vCPUs, summing to 13 min.", "r²SCAN single point, 10 runs: from 24 s (54 atoms, 16 k-points, cell with vacuum) to 3.5 min (54 atoms, 100 k-points, cell with vacuum) on 16 vCPUs, summing to 12 min.", "r²SCAN single point, 6 runs: from 12 s (9 atoms, 135 k-points) to 42 s (36 atoms, 6 k-points, cell with vacuum) on 4 vCPUs (Intel Xeon), summing to 2.0 min.", "r²SCAN single point, 2 runs (45 atoms, cell with vacuum): 78 s (20 k-points) and 8.6 min (120 k-points) on 16 vCPUs (Intel Xeon).", "r²SCAN relaxation in a fixed cell, 2 runs (8 k-points, cell with vacuum): 21 s (36 atoms, 6 steps) and 51 s (54 atoms, 8 steps) on 16 vCPUs (Intel Xeon).", "r²SCAN single point with band energies (54 atoms, 15 k-points, bands at 22 k-points, cell with vacuum): 80 s on 16 vCPUs (Intel Xeon).", "r²SCAN single point with band energies, 2 runs (9 atoms, bands at 1 k-point): 7 s (48 k-points) and 8 s (80 k-points) on 4 vCPUs (Intel Xeon).", "HSE06 single point with band energies (9 atoms, 48 k-points, bands at 1 k-point): 14 s on 16 vCPUs (AMD EPYC).", "HSE06 single point (36 atoms, 6 k-points, cell with vacuum): 38 s on 16 vCPUs (AMD EPYC).", "Together these used 10 vCPU-hours.", "These runs were for 7 cuts of its faces together."]}}